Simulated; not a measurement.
{"formula": "AgAu6Ga", "space_group": "P4/mmm", "property": "optical response and colour of a metal", "method": {"name": "r²SCAN", "program": "dft", "known_error": "In our tests on 21 metals, its reflectance near 633 nm missed the measured one by 4 percentage points in the median, but by 19 to 28 in copper, TiN and AuAl₂, and in an earlier test by 38 in VN."}, "notes": ["The spectrum is that of independent particles, without local fields or spin–orbit coupling. The free electrons' damping isn't calculated, but taken as 0.1 eV. The transitions between bands are smeared by 0.1 eV, and their lifetimes, which would smooth peaks and dips, are left out.", "A reflectance is a flat surface's at normal incidence, and the colour is that of its mirror reflection in daylight. They and ε are means over polarisations. The film is free-standing and has that mean ε, and the sunlight is AM1.5G. The sphere is far smaller than the wavelength, and a value for a range is a mean over photon energy.", "r²SCAN puts the filled d bands of Au too high, so any transitions from them begin too low, in a true metal by some tenths of an eV.", "The lowest plasmon is taken as the first energy at which ε₁ rises through zero with an ε₂ under 2, or under 5 if that zero is sharp."], "structure": {"cell": {"a": 4.119, "c": 8.145}, "sites": [["Ag", "1a", 0, 0, 0], ["Au", "1c", 0.5, 0.5, 0], ["Au", "1d", 0.5, 0.5, 0.5], ["Au", "4i", 0, 0.5, 0.2542], ["Ga", "1b", 0, 0, 0.5]], "relaxed_in": "r²SCAN", "starting_structure": "a calculated one from the Alexandria database"}, "values": {"unscreened_plasma_energy_of_free_electrons_eV": 7.54, "least_unscreened_plasma_energy_over_polarisations_eV": 7.37, "polarisation_of_plasmon_and_onset": "none, as they are those of the mean ε", "lowest_plasmon_eV": null, "interband_onset_eV": null, "reflectance_percent": {"450 nm": 52, "550 nm": 51, "633 nm": 78, "650 nm": 81}, "permittivity_at_633_nm": {"ε1": -11, "ε2": 5.5}, "interband_ε2": {"0.5 eV": 74, "0.75 eV": 38, "1 eV": 20, "1.25 eV": 11, "1.5 eV": 7.3, "2 eV": 4.8, "3 eV": 9.4, "5 eV": 5.1}, "plasmonic_quality_−ε1/ε2_at_633_nm": 2.0, "colour_CIELAB": {"L*": 80, "a*": 14, "b*": 6, "C*": 16}, "sunlight_absorbed_by_an_opaque_piece_percent": 24, "daylight_through_a_10_nm_film_percent": 45, "width_of_hyperbolic_range_eV": 0.0, "absorption_of_a_small_sphere_in_water_um2_per_um3": {"400 to 700 nm": 26, "700 to 1350 nm": 1.8}, "mean_interband_ε2_from_800_to_2500_nm": 26}, "ground_state": {"method": "r²SCAN", "program": "dft", "energy_above_hull_meV_per_atom": 44, "magnetic_order": "none"}, "notes_on_the_results": {"notes": ["The free electrons' plasma energy is 7.54 eV (7.6 across c and 7.4 along c). The mean ε₁ first rises through zero at 5.47 eV, but with an ε₂ of 4.7 that is too damped to count as a plasmon. With such a loss a zero counts only if its width is under a fifth of its energy, and this one's width is more than that energy. The mean ε has no plasmon up to 23 eV.", "Up to 8 eV, the mean ε₂ of the transitions between bands has a local peak of 10 at 2.6 eV. It is already over 1 at 0.3 eV, the lowest energy that is looked at, so no onset is given.", "At 633 nm, depending on the polarisation, it reflects 79% across c and 77% along c, a contrast of 3 points by the unrounded values.", "Between 0.5 and 5 eV, a small sphere of it in water absorbs with its most prominent peak at 2.17 eV, where its cross-section for each volume is 34 μm² per μm³ and ε is −5.0 + 6.1i for the polarisation that absorbs most. By 5 eV that cross-section has risen further, to 77. The sphere's plasmon needs ε₁ near −3.5 and a small ε₂.", "From 6.75 eV to 7.28 eV, ε₁ is negative for one polarisation and positive for another, and that is the widest of several such stretches. But to count as hyperbolic it has to be larger in size than ε₂ in both, and no such range is 0.05 eV wide. Within that stretch it comes nearest at 7.04 eV, where ε is 0.22 + 4.4i across c and −0.19 + 4.2i along c."]}, "run_times": {"this_property": ["r²SCAN single point with independent-particle optics (8 atoms, 432 k-points, 118 bands, k·p interpolation between the k-points): 2.5 min on 4 vCPUs (Intel Xeon)."]}}